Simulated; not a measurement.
{"formula": "CoNi8", "space_group": "I4/mmm", "property": "surface energy and work function", "of": {"face": "(1 1 0)", "termination": "3 Ni, with CoNi2 at 1.73 Å beneath it as cut"}, "method": {"name": "r²SCAN on a slab", "program": "dft", "known_error": "In our r²SCAN tests on four faces of Fe and Ni, work functions were 0.25 to 1.0 eV too low, and Fe's mean surface energy matched measurement; other magnets' are untested."}, "notes": ["The slab was started in the crystal's magnetic order, and no other was tried at the face.", "The surface stress is rough: in our test on one face of a metal, it went from 0.8 to 1.9 N/m with the mesh and the thickness.", "The moments are sizes, for each element's outermost atoms, however deep those lie. Each is within a sphere whose radius is about 0.4 of its atom's shortest bond, so a change in that bond at the face changes the value by that alone.", "The cut breaks 66.0 Ni–Ni (2.47 to 2.48 Å) bonds per nm², for the two new faces together.", "The slab is bare and stoichiometric. A learned potential (PET-OMat) chose its cut and starting positions, from which r²SCAN relaxed it. A reconstruction may have been missed, and no other thickness was tried.", "The remaining notes are on the crystal's structure and ground state.", "r²SCAN can give a metal moments that are too large, or that the real one lacks, and can choose the wrong order."], "structure": {"cell": {"a": 7.366, "c": 3.49}, "sites": [["Co", "2a", 0, 0, 0], ["Ni", "8h", 0.3349, 0.3349, 0], ["Ni", "8i", 0.3323, 0, 0]], "relaxed_in": "r²SCAN", "starting_structure": "a calculated one from the Alexandria database", "slab": {"atoms": 18, "thickness_A": 10.4, "surface_cell": {"a": 3.49, "b": 5.49, "gamma": 71.5}}}, "values": {"surface_energy_J_per_m2": 2.56, "work_function_eV": 4.89, "tensile_surface_stress_averaged_over_directions_N_per_m": 1.9, "outer_atoms_move_out_from_slab_middle_A": {"Ni": -0.05}, "moment_within_spheres_of_topmost_atoms_μB": {"Ni": 0.85, "Co": 2.08}, "their_moment_within_spheres_in_the_crystal_μB": {"Ni": 0.81, "Co": 2.08}}, "ground_state": {"method": "r²SCAN", "program": "dft", "energy_above_hull_meV_per_atom": 0, "magnetic_order": "ferromagnetic"}, "run_times": {"this_property": ["The learned potential PET-OMat, first guess at the structure, which DFT may not use (9 atoms): 9 s on 4 vCPUs (AMD EPYC).", "The learned potential PET-OMat, screening and relaxations of candidate slabs, 3 runs (at most 96 atoms): from 38 s (1 face) to 97 s (13 faces) on 16 vCPUs (AMD EPYC), summing to 3.0 min.", "r²SCAN relaxation in a fixed cell, 4 runs (spin-polarised, cell with vacuum): from 41 s (27 atoms, 55 k-points, 4 steps) to 5.0 min (54 atoms, 30 k-points, 9 steps) on 16 vCPUs (AMD EPYC), summing to 8.6 min.", "r²SCAN single point, 8 runs (spin-polarised): from 48 s (9 atoms, 2,112 k-points) to 4.6 min (54 atoms, 64 k-points, cell with vacuum) on 16 vCPUs (AMD EPYC), summing to 16 min.", "Together these used 7.4 vCPU-hours.", "These runs were for 4 cuts of its faces together."]}}